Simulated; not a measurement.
{"film": "amorphous As₂Se₃", "guest": "Cu", "charge": "0", "method": "Plane-wave PAW DFT in our DFT code, at Γ, in fixed periodic cells with one added atom of the guest. Many starts were proposed by a learned potential, and r²SCAN found every structure here, with a cutoff of 330 eV, coarse grids and a held total spin. Energies are single points at those structures, with a free spin and the program's search for lower electronic states, in r²SCAN, r²SCAN+rVV10 and PBEsol at 570 eV, and in HSE06 and DD-PBE0 at 510 eV. (The cutoffs are smooth, and the program's warnings quote their upper ends, 10% higher.) Another method may prefer another site, spin or path than r²SCAN's. DD-PBE0 is PBE0 with 1/ε∞ of exact exchange, here 0.13. A full shell with a wide gap was tested for a magnetic state only in r²SCAN. There is no spin–orbit coupling, and no thermal or zero-point term. A cell's highest filled and lowest empty Kohn–Sham levels are given where they lie at the guest, shifted for its images, which can put them outside the gap.", "cells": "The film is modelled by 6 periodic cells, with no surface, which were chosen from 10 for a low energy and a wide gap. First a learned NEP potential quenched them from the melt at a median rate of about 0.5 K/ps under 0.3 GPa, and the learned PET-MAD-S 1.6 annealed those. r²SCAN, in an earlier build of our DFT code, then aged each by keeping whichever of over 100 local disturbances lowered it, and r²SCAN+rVV10 relaxed it to zero stress. This record uses 2 of them.", "check_against_measurements": "This film and charge haven't been checked. In the method's main check, which it missed, singly charged ions' barriers in SiO₂ and As₂Se₃ were about a quarter too low. Six looser comparisons were from 56% too low to 31% too high, and four disputed or doubtful measurements were missed by factors of 2 to 9.", "known_errors": "Cells' barriers scatter by a median 21% of their mean. A missed chain leaves a barrier too high, and a missed site too low. Searched twice as hard from another seed, 11 barriers under 2.8 eV moved by a mean of 7% (37% at worst). Higher ones are usually too high: 11 moved by a mean of 12% (39% at worst), mostly downwards. The RPA, at r²SCAN's structures, differed from 113 full shells' barriers by a mean of 4%, and VASP's r²SCAN from 14 barriers by 1%. In cells four times as large, 9 barriers at charge +1 moved by a mean of 1.4%, and 3 other saddles weren't found again. Real films have rarer and deeper traps, and other defects, than a few small cells do.", "film_alone": {"atoms_in_a_cell": {"As": 42, "Se": 63}, "density_g_per_cm3": 4.47, "r²SCAN_permittivity_at_Γ_as_a_median_of_three_cells": {"static": 10.57, "optical": 7.47}, "gap_at_Γ_eV": {"r²SCAN": 1.52, "r²SCAN+rVV10": 1.5, "PBEsol": 1.23, "HSE06": 2.0, "DD-PBE0": 2.0}, "flaws_summed_over_these_cells": {"As with 4 bonds": 1, "Se with 3 bonds": 2, "Se with 1 bonds": 1}}, "definitions": "A cell's barrier is the highest top on the lowest chain of hops found that takes the guest from its lowest site to a site at least 10 Å away, and counts from the lowest site. The search, in r²SCAN, pulled the guest from the low sites in many directions, ran elastic bands between some of them, converged the saddles that mattered, and relaxed to both sides of each. The other methods were run only at the first site and r²SCAN's one or two highest tops, so they can miss their own highest. It's that atom's own barrier, with no field and no other defect. The charge is the whole cell's, and the barrier has no correction for its images. The film's strain energy is that of its atoms as they stand, with the guest taken away, over the untouched film. Its lasting change compares the last site with the first, each emptied and relaxed. Two of the film's atoms count as bonded up to 0.33 Å over their covalent radii's sum, unless both are Si, Ge, B or P and they share two or more N, O or C neighbours. A bond is listed as broken or made only if their distance also changes by over 0.5 Å, and a metal's contacts with metals, Si or Ge aren't listed.", "this_charge's_mean_energy_over_the_stablest_at_mid-gap_eV": {"r²SCAN": 0.27, "HSE06": 0.29}, "mean_barrier_eV": {"r²SCAN": 0.8, "r²SCAN+rVV10": 0.79, "PBEsol": 0.73, "HSE06": 0.73, "DD-PBE0": 0.7}, "methods_spread_percent_of_r²SCAN's": 13, "methods_agree_on_the_cells'_order": true, "rates": {"about": "log₁₀ of the rate a second of such a move, from each method's mean barrier, with an assumed prefactor of 10¹³ a second, no field, and the film and the charge unchanged. An error of 0.2 eV is 1.5 powers of ten at 400 °C.", "100 °C": {"r²SCAN": 2.2, "r²SCAN+rVV10": 2.3, "PBEsol": 3.1, "HSE06": 3.1, "DD-PBE0": 3.5, "r²SCAN's_slowest_and_fastest_cells": [1.1, 3.2]}, "400 °C": {"r²SCAN": 7.0, "r²SCAN+rVV10": 7.1, "PBEsol": 7.5, "HSE06": 7.5, "DD-PBE0": 7.8, "r²SCAN's_slowest_and_fastest_cells": [6.4, 7.6]}}, "by_cell": {"cell 1": {"search": "256 pulls and 14 bands met 127 sites and 24 converged saddles, in 10,569 force calls, of which the last 3,840 gained little or nothing.", "barrier_eV": {"r²SCAN": 0.73, "r²SCAN+rVV10": 0.72, "PBEsol": 0.62, "HSE06": 0.61, "DD-PBE0": 0.59}, "r²SCAN": {"lowest_site": {"film's_bonds_changed": {"broken": {"As–Se": 2, "Se–Se": 1}, "made": {"As–Se": 3}}, "neighbours_Å": "Se 2.36, Se 2.38, Se 2.40, Se 2.48", "guest's_Bader_charge_e": 0.49, "cell's_moment_μB": 1.0, "guest's_Hirshfeld_moment_μB": 0.25, "lowest_empty_level": {"over_the_film's_valence_edge_eV": 0.45, "share_on_the_guest": 0.23}, "film's_strain_energy_eV": 1.48, "atoms_within_3.6_Å_of_the_guest_xyz": "Se 2.21 0.29 -0.76; Se -0.91 -0.09 2.20; Se -0.34 -1.99 -1.29; Se -1.07 2.21 -0.35; Se 1.86 -2.11 1.80; As 2.78 -2.00 -0.47"}, "highest_top": {"distance_from_the_lowest_site_Å": 8.2, "film's_bonds_changed_since_then": {"broken": {"As–Se": 3}, "made": {"As–Se": 3}}, "neighbours_Å": "Se 2.33, Se 2.37, Se 2.50, Se 2.98, As 3.00", "guest's_Bader_charge_e": 0.44, "cell's_moment_μB": 1.0, "guest's_Hirshfeld_moment_μB": 0.01, "film's_strain_energy_eV": 1.23, "atoms_within_3.6_Å_of_the_guest_xyz": "Se 0.95 -0.60 2.05; Se -0.08 2.15 -1.00; Se -2.12 -1.12 -0.71; Se 1.55 -1.92 -1.69; As 2.36 1.58 -0.95; As 1.13 -2.87 1.47; Se -0.80 2.48 2.26"}, "hops": [{"top_eV": 0.64, "neighbours_at_the_top_Å": "Se 2.34, Se 2.45, Se 2.49, Se 2.58, Se 3.08", "next_site_eV": 0.3, "neighbours_there_Å": "Se 2.36, Se 2.39, Se 2.44, Se 2.51", "guest_moves_Å": 2.7, "film's_largest_move_Å": 0.6, "lesser_sites_passed": 2}, {"top_eV": 0.61, "neighbours_at_the_top_Å": "Se 2.36, Se 2.38, Se 2.55, Se 3.06, Se 3.06", "next_site_eV": 0.32, "neighbours_there_Å": "Se 2.37, Se 2.38, Se 2.38", "guest_moves_Å": 1.9, "film's_largest_move_Å": 0.6}, {"top_eV": 0.6, "neighbours_at_the_top_Å": "Se 2.33, Se 2.37, As 2.45, Se 2.98", "next_site_eV": 0.41, "neighbours_there_Å": "Se 2.38, As 2.41, Se 2.44, As 2.47", "guest_moves_Å": 2.9, "film's_largest_move_Å": 0.5, "lesser_sites_passed": 1}, {"top_eV": 0.7, "neighbours_at_the_top_Å": "As 2.36, Se 2.37, As 2.41, Se 2.65", "next_site_eV": 0.54, "neighbours_there_Å": "Se 2.31, Se 2.32, As 2.48, As 2.69", "guest_moves_Å": 2.3, "film's_largest_move_Å": 0.8, "lesser_sites_passed": 1}, {"top_eV": 0.73, "neighbours_at_the_top_Å": "Se 2.33, Se 2.37, Se 2.50, Se 2.98, As 3.00", "next_site_eV": 0.23, "neighbours_there_Å": "Se 2.35, Se 2.40, Se 2.48, Se 2.51", "guest_moves_Å": 3.1, "film's_largest_move_Å": 1.1, "lesser_sites_passed": 2}, {"top_eV": 0.72, "neighbours_at_the_top_Å": "Se 2.28, Se 2.33, Se 2.41", "next_site_eV": 0.63, "neighbours_there_Å": "Se 2.33, Se 2.41, Se 2.45, Se 2.59, As 3.05", "guest_moves_Å": 2.5, "film's_largest_move_Å": 0.8}], "film's_bonds_changed_at_the_end": {"broken": {"As–Se": 2, "Se–Se": 1}, "made": {"As–Se": 2, "Se–Se": 1}}, "lasting_change_in_the_film_eV": 0.0}}, "cell 2": {"search": "142 pulls and 7 bands met 124 sites and 19 converged saddles, in 7,162 force calls, of which the last 4,150 gained little or nothing.", "barrier_eV": {"r²SCAN": 0.88, "r²SCAN+rVV10": 0.87, "PBEsol": 0.85, "HSE06": 0.84, "DD-PBE0": 0.8}, "r²SCAN": {"lowest_site": {"film's_bonds_changed": {"broken": {"As–Se": 2}, "made": {"As–Se": 1}}, "neighbours_Å": "As 2.39, Se 2.40, Se 2.45, Se 2.47, As 2.49", "guest's_Bader_charge_e": 0.4, "cell's_moment_μB": 1.0, "guest's_Hirshfeld_moment_μB": 0.13, "highest_filled_level": {"over_the_film's_valence_edge_eV": 0.88, "share_on_the_guest": 0.12}, "film's_strain_energy_eV": 0.71, "atoms_within_3.6_Å_of_the_guest_xyz": "As 0.91 2.20 0.28; Se 0.83 -0.51 -2.19; Se 1.05 -2.13 0.60; Se -2.45 -0.31 0.01; As -1.29 -0.05 2.13"}, "highest_top": {"distance_from_the_lowest_site_Å": 8.4, "film's_bonds_changed_since_then": {"made": {"As–Se": 1, "Se–Se": 1}}, "neighbours_Å": "Se 2.33, Se 2.39, Se 2.50, Se 3.00", "guest's_Bader_charge_e": 0.46, "cell's_moment_μB": 1.0, "guest's_Hirshfeld_moment_μB": 0.03, "film's_strain_energy_eV": 1.05, "atoms_within_3.6_Å_of_the_guest_xyz": "Se -1.70 -0.99 1.25; Se 2.08 1.18 -0.15; Se 0.94 -1.37 -1.87; Se -1.93 2.29 -0.16; As -2.97 -0.71 -0.84; As 2.09 0.74 -2.50"}, "hops": [{"top_eV": 0.64, "neighbours_at_the_top_Å": "Se 2.33, As 2.35, As 2.36, Se 2.97", "next_site_eV": 0.22, "neighbours_there_Å": "Se 2.36, Se 2.39, As 2.42, Se 2.42", "guest_moves_Å": 2.4, "film's_largest_move_Å": 0.6}, {"top_eV": 0.67, "neighbours_at_the_top_Å": "As 2.37, Se 2.44, Se 2.56, Se 2.65, Se 2.96, As 2.97", "next_site_eV": 0.48, "neighbours_there_Å": "As 2.35, Se 2.44, Se 2.44, Se 2.45, As 2.86, As 3.04", "guest_moves_Å": 2.7, "film's_largest_move_Å": 0.6, "lesser_sites_passed": 1}, {"top_eV": 0.66, "neighbours_at_the_top_Å": "As 2.37, Se 2.39, Se 2.44, As 2.84, Se 3.09", "next_site_eV": 0.45, "neighbours_there_Å": "Se 2.30, Se 2.32, As 2.76, Se 2.94, Se 2.96", "guest_moves_Å": 2.7, "film's_largest_move_Å": 0.3, "lesser_sites_passed": 1}, {"top_eV": 0.82, "neighbours_at_the_top_Å": "Se 2.32, Se 2.44, Se 2.69, Se 2.73, Se 3.00", "next_site_eV": 0.52, "neighbours_there_Å": "Se 2.31, Se 2.34, Se 2.40", "guest_moves_Å": 3.6, "film's_largest_move_Å": 0.3, "lesser_sites_passed": 1}, {"top_eV": 0.88, "neighbours_at_the_top_Å": "Se 2.33, Se 2.39, Se 2.50, Se 3.00", "next_site_eV": 0.69, "neighbours_there_Å": "Se 2.31, Se 2.34, Se 2.41, As 2.95", "guest_moves_Å": 3.0, "film's_largest_move_Å": 0.4, "lesser_sites_passed": 1}, {"top_eV": 0.87, "neighbours_at_the_top_Å": "Se 2.44, Se 2.58, Se 2.68, Se 2.73, Se 2.77, As 2.80", "next_site_eV": 0.72, "neighbours_there_Å": "As 2.37, Se 2.37, Se 2.46, Se 2.56", "guest_moves_Å": 2.2, "film's_largest_move_Å": 0.6}], "film's_bonds_changed_at_the_end": {"made": {"As–Se": 1}}, "lasting_change_in_the_film_eV": 0.0}}}, "doubts": ["Some of these results are doubtful; see the notes after them."], "notes_on_the_results": {"doubts": ["At the highest top in cell 1, in r²SCAN, r²SCAN+rVV10, PBEsol, HSE06 and DD-PBE0, much of the spin lies in the film, away from the guest.", "At the lowest site in cell 1, the guest binds to or undoes a flaw of the cell's own (As with 4 bonds, Se with 3 bonds), which may hold some of the charge, and may be rarer in a real film.", "At the highest top in cell 2, in r²SCAN, r²SCAN+rVV10, PBEsol, HSE06 and DD-PBE0, much of the spin lies in the film, away from the guest.", "At the lowest site in cell 2, the guest binds to or undoes a flaw of the cell's own (Se with 1 bonds, Se with 3 bonds), which may hold some of the charge, and may be rarer in a real film."]}, "run_times": ["further relaxations at one charge, in r²SCAN at the searches' cutoff, in our DFT code, 2 runs (106 atoms): 178 to 190 s each on one H200.", "a stretch of the search for hops, in r²SCAN at the searches' cutoff, in our DFT code, 2 runs (106 atoms): 1,408 to 2,244 s each on one H200.", "single points in r²SCAN, with the search for lower states, in our DFT code, 6 runs (105 to 106 atoms): 437 to 1,618 s each on 8 vCPUs (AMD EPYC).", "single points in r²SCAN, then r²SCAN+rVV10, then PBEsol, with the search for lower states, in our DFT code, 6 runs (106 atoms): 459 to 1,217 s each on 8 vCPUs (AMD EPYC, Intel Xeon).", "single points in HSE06, then DD-PBE0, with the search for lower states, in our DFT code, 6 runs (106 atoms): 40 to 57 s each on one H200.", "relaxations of the film with the guest taken out, in r²SCAN at the searches' cutoff, in our DFT code, 2 runs (105 atoms): 252 to 274 s each on 4 vCPUs (AMD EPYC).", "bands that could complete a lower chain, in r²SCAN at the searches' cutoff, in our DFT code (106 atoms): 120 s on one H100."]}